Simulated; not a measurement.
{"formula": "Al", "space_group": "Fm-3m", "property": "sound speeds, the Debye temperature, and rough estimates of the thermal conductivity", "method": {"name": "Christoffel's equation for sound, starting from the crystal as relaxed in r²SCAN+D4", "program": "dft", "run_in": "r²SCAN+D4", "by_quantity": ["Debye temperature, longitudinal speed of sound, transverse speed of sound: r²SCAN+D4, from the elastic constants"], "in_general": "The elastic constants, from strained cells in the ground state's own method, give the speeds and the Debye temperature. Cahill's model gives the conductivity of a glass, and Slack's formula a rough one for the crystal, with no scattering calculated and the anharmonicity guessed from Poisson's ratio. In our test on 51 measured crystals, with r²SCAN's elastic constants, Slack's was typically off by a factor of 2.6, either way. The ground state's own program gives the stresses. Our own scripts fit the elastic constants to them, and apply the published formulas."}, "values": {"longitudinal_sound_speed_of_a_polycrystal_in_km/s": 7.46, "shear_sound_speed_of_a_polycrystal_in_km/s": 4.03, "Debye_mean_of_the_sound_speeds_in_km/s": 4.49, "highest_sound_speed_in_any_direction_in_km/s": 7.6, "lowest_sound_speed_in_any_direction_in_km/s": 3.76, "acoustic_impedance_of_a_polycrystal_in_MRayl": 21.3, "Debye_temperature_from_the_elastic_constants_in_K": 534, "least_lattice_thermal_conductivity_at_300_K_by_Cahill's_model_in_W/(m_K)": 1.12, "lattice_thermal_conductivity_at_300_K_by_Slack's_formula_in_W/(m_K)": null}, "structure": {"cell": {"a": 3.976}, "sites": [["Al", "4a", 0, 0, 0]], "relaxed_in": "r²SCAN+D4", "starting_structure": "a measured one from the Crystallography Open Database"}, "notes_on_the_results": {"notes": ["Sound, from the elastic constants by the DFT code's r²SCAN+D4: in a polycrystal 7.46 km/s lengthwise and 4.03 in shear, from a bulk modulus of 96.9 GPa, a shear modulus of 46.2 GPa and a density of 2.85 g/cm³. Its acoustic impedance is 21.3 MRayl.", "The three waves' speeds in km/s are 7.27, 4.22 and 4.22 along a. Over all directions they range from 3.76 to 7.60.", "Debye temperature: 534 K, from a mean speed of 4.49 km/s, which is over the single crystal's directions and weights the slowest waves most.", "Cahill's model gives 1.12 W/(m K) at 300 K for the conductivity that its lattice would have as a glass, which is roughly the least that it could have.", "In r²SCAN+D4 it is a metal, whose electrons carry and scatter heat, so Slack's estimate is left out.", "A scan of these strained cells with the program dftd4 found no sharp step in D4."]}, "run_times": {"this_calculation": ["r²SCAN+D4 relaxation in a fixed cell for the elastic constants, 2 runs (1 atom, 29×29×29 k-mesh, 1 step): 5 to 7 s each on 16 vCPUs (AMD EPYC).", "r²SCAN+D4 relaxation in a fixed cell for the elastic constants (1 atom, 29×29×29 k-mesh, 1 step): 9 s on 4 vCPUs (Intel Xeon).", "dftd4, D4 dispersion coefficients under strain (1 atom): 1 s on 4 vCPUs (Intel Xeon).", "Together these used 3.9 vCPU-minutes."]}}